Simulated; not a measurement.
{"material": "Hf0.5Zr0.5O2 with Al on 6.25% of the cation sites and Cl on 3.12% of the anion sites, stress-free", "wanted": "its permittivity, stiffness and piezoelectric constants", "series": ["Hf0.5Zr0.5O2 with 2 Al on cation sites and 2 X on anion sites, in a cell of 32 formula units, stress-free: the element X changes", "Hf0.5Zr0.5O2 with n Al on cation sites and n Cl on anion sites, in a cell of 32 formula units, stress-free: the number n changes", "Fluorite oxides with 2 Al on cation sites and 2 Cl on anion sites, in a cell of 32 formula units, stress-free: the host changes", "Hf0.5Zr0.5O2 with 2 X on cation sites and 2 Cl on anion sites, in a cell of 32 formula units, stress-free: the element X changes"], "method": "Plane-wave PAW DFT in our DFT code, at 0 K, in a neutral periodic cell of 32 formula units, Hf15Zr15Al2O62Cl2, with a smooth cutoff centred at 570 eV (510 in HSE06). Structures were searched with the learned potential PET-MAD, and relaxed on the forces of r²SCAN+rVV10. The cations are in one fixed quasi-random arrangement. Vacancies and guest anions are on the lowest sites that a search of each stress-free phase found. The search for the tetragonal phase leans against forms in which Hf and Zr lose their eighth bond, so such a form can lie lower. The cell's edges are relaxed and its angles held, but for the monoclinic one. Values in r²SCAN, PBEsol, LDA and HSE06 are each relaxed again in that functional, on its own lattice. Gaps are between the last filled and the first empty level on four k-points that include Γ, after a search for lower electronic states. Optical permittivities and Born charges are by perturbation theory, on k-points that our DFT code refines. The ions' harmonic response, the stiffness and the Berry phases are by finite differences on the k-point (¼, ¼, ¼), and in HSE06 on those four points.", "definitions": "Permittivities are relative and at fixed strain, stiffnesses are at fixed field, and piezoelectric constants are the proper ones. All are those of one domain, with no part from moving walls, hopping defects or a change of phase. Axes 1, 2 and 3 are x, y and z, which lie along or near each cell's a, b and c. In the polar phase a is the long axis, and c points along the polarisation as counted from the fluorite structure. The tetragonal phase has a cell like the fluorite's, and its fourfold axis is that of its largest shift, which is usually a. d33f is along c, with the plane across it clamped. A mean is a third of the trace. The effective polar frequency is that at which one vibration with all the Born charges' strength would give the ions' part of the permittivity. The shifts are means along axis 3, for a field or a strain along it, and linearity is tested only there. Coordinations are Hoppe's effective ones.", "known_errors": ["Mean errors of r²SCAN+rVV10 against measurements at room temperature, with marks that were set beforehand: monoclinic and polar fluorites' static permittivity, 17% on 4 values (mark 25%); bulk yttria-stabilised zirconia's static permittivity, 21% on 4 values (mark 20%) and 44% on 1 change with doping, which misses; doped tetragonal and cubic films' static permittivity, 41% on 6 values (mark 25%), which misses; yttria-stabilised zirconia's optical permittivity, 9% on 1 value (mark 10%).", "For HfO2 and its alloys alone, the sizes were off by these amounts: static permittivity −31 to +145% (8 values).", "For ZrO2 and its alloys alone, the sizes were off by these amounts: static permittivity −11 to +27% (6 values); optical permittivity +9% (1 value).", "Laboratories differ by up to about half on these permittivities. Stiffnesses, piezoelectric constants, strained films and uncompensated vacancies weren't checked against measurements.", "Against denser k-meshes, in one or two doped cells, the semilocal permittivities, stiffnesses and e33 moved by 0.2% at most, and the shears' e by under 2%, but the one k-point splits tetragonal HfO2's two equal principal values by up to 6%.", "In 16 polar cells VASP, along our DFT code's patterns of shifts, differed on average by 2.9% in the ions' part of ε33, 3.7% in e33 and 0.6% in C33.", "In 3 doped hafnias, the standard deviation between two or three quasi-random arrangements was 0 to 2% in the monoclinic phase's mean static permittivity, 1 to 5% in the polar one's, 18 to 39% in the tetragonal one's and 7 to 43% in e33.", "In 5 doped zirconias, the standard deviation between two or three quasi-random arrangements was 0 to 1% in the monoclinic phase's mean static permittivity, 1 to 10% in the polar one's, 2 to 7% in the tetragonal one's and 3 to 32% in e33."], "doubts": ["Some of these results are doubtful; see the notes after them."], "phases": {"polar orthorhombic (Pca2₁)": {"mean_static_permittivity": {"r²SCAN+rVV10": 23.8, "r²SCAN": 24.8, "PBEsol": 25.2, "LDA": 23.5, "HSE06": 24.2}, "static_permittivity_11_22_33": {"r²SCAN+rVV10": [19.1, 25.4, 27.0], "r²SCAN": [19.3, 26.7, 28.4], "PBEsol": [20.2, 27.4, 28.1], "LDA": [19.3, 25.3, 25.8], "HSE06": [18.8, 25.8, 27.9]}, "mean_optical_permittivity": {"r²SCAN+rVV10": 4.81, "r²SCAN": 4.77, "PBEsol": 5.23, "LDA": 5.25, "HSE06": 4.47}, "e33_C_per_m2": {"r²SCAN+rVV10": -1.9, "r²SCAN": -1.87, "PBEsol": -1.86, "LDA": -1.92, "HSE06": -1.97}, "e31_C_per_m2": {"r²SCAN+rVV10": -2.67, "r²SCAN": -3.08, "PBEsol": -2.6, "LDA": -2.02, "HSE06": -3.32}, "e32_C_per_m2": {"r²SCAN+rVV10": -2.1, "r²SCAN": -2.14, "PBEsol": -2.07, "LDA": -1.95, "HSE06": -2.16}, "e15_C_per_m2": {"r²SCAN+rVV10": -0.47, "r²SCAN": -0.56, "PBEsol": -0.46, "LDA": -0.33, "HSE06": -0.62}, "e24_C_per_m2": {"r²SCAN+rVV10": 0.48, "r²SCAN": 0.41, "PBEsol": 0.53, "LDA": 0.61, "HSE06": 0.26}, "d33_pm_per_V": {"r²SCAN+rVV10": -2.9, "r²SCAN": -2.7, "PBEsol": -2.8, "LDA": -3.2, "HSE06": -3.3}, "d31_pm_per_V": {"r²SCAN+rVV10": -7.4, "r²SCAN": -10.8, "PBEsol": -7.4, "LDA": -3.9, "HSE06": -13.5}, "d32_pm_per_V": {"r²SCAN+rVV10": -2.4, "r²SCAN": -2.1, "PBEsol": -2.6, "LDA": -2.7, "HSE06": -1.6}, "d15_pm_per_V": {"r²SCAN+rVV10": -7.1, "r²SCAN": -10.3, "PBEsol": -7.5, "LDA": -4.4, "HSE06": -13.6}, "d24_pm_per_V": {"r²SCAN+rVV10": 5.3, "r²SCAN": 4.6, "PBEsol": 6.2, "LDA": 6.9, "HSE06": 2.6}, "d33f_pm_per_V": {"r²SCAN+rVV10": -5.16, "r²SCAN": -5.13, "PBEsol": -5.27, "LDA": -5.18, "HSE06": -5.42}, "C11_C22_C33_GPa": {"r²SCAN+rVV10": [297, 375, 371], "r²SCAN": [256, 370, 368], "PBEsol": [288, 359, 356], "LDA": [346, 381, 372], "HSE06": [230, 374, 369]}, "C23_C13_C12_GPa": {"r²SCAN+rVV10": [121, 76, 114], "r²SCAN": [119, 61, 100], "PBEsol": [118, 78, 113], "LDA": [127, 101, 138], "HSE06": [117, 47, 91]}, "C44_C55_C66_GPa": {"r²SCAN+rVV10": [87, 67, 110], "r²SCAN": [84, 55, 101], "PBEsol": [81, 62, 104], "LDA": [87, 77, 117], "HSE06": [85, 47, 99]}, "Hill_bulk_and_shear_moduli_GPa": {"r²SCAN+rVV10": [183, 98], "r²SCAN": [168, 91], "PBEsol": [178, 93], "LDA": [203, 103], "HSE06": [157, 88]}, "gap_eV": {"r²SCAN+rVV10": 4.44, "r²SCAN": 4.46, "PBEsol": 3.91, "LDA": 3.91, "HSE06": 5.6}, "lattice_constants_A": {"r²SCAN+rVV10": [5.308, 5.041, 5.079], "r²SCAN": [5.334, 5.052, 5.095], "PBEsol": [5.297, 5.038, 5.072], "LDA": [5.241, 5.0, 5.028], "HSE06": [5.332, 5.046, 5.091]}, "what_explains_them_in_r²SCAN+rVV10": {"volume_per_cation_site_A3": 33.98, "density_g_per_cm3": 7.884, "by_element": {"Al": {"coordination": 5.3, "bond_A": 1.926, "bader_charge_e": 2.58, "mean_born_charge_e": 3.29, "shift_against_O_pm_per_MV_per_cm": 0.55, "shift_against_O_pm_per_percent_of_strain": -0.68}, "Hf": {"coordination": 6.5, "bond_A": 2.125, "bader_charge_e": 2.73, "mean_born_charge_e": 5.24, "shift_against_O_pm_per_MV_per_cm": 0.96, "shift_against_O_pm_per_percent_of_strain": -1.28}, "Zr": {"coordination": 6.4, "bond_A": 2.138, "bader_charge_e": 2.68, "mean_born_charge_e": 5.28, "shift_against_O_pm_per_MV_per_cm": 0.96, "shift_against_O_pm_per_percent_of_strain": -1.39}, "O": {"coordination": 3.2, "bond_A": 2.115, "bader_charge_e": -1.37, "mean_born_charge_e": -2.62}, "Cl": {"coordination": 2.7, "bond_A": 2.395, "bader_charge_e": -0.77, "mean_born_charge_e": -1.12, "shift_against_O_pm_per_MV_per_cm": -0.58, "shift_against_O_pm_per_percent_of_strain": 0.86}}, "largest_shear_stress_that_the_held_shape_leaves_GPa": 0.9, "anions'_mean_polar_shift_A": 0.238, "vacancies'_and_guest_anions'_sites": [{"what": "Cl", "bonded_sites": ["Al", "Hf", "Zr"], "nearest_dopant_A": 2.0}, {"what": "Cl", "bonded_sites": ["Al", "Hf", "Zr"], "nearest_dopant_A": 2.0}], "effective_polar_frequency_per_cm": 295, "ions'_part_of_the_permittivity_33": {"linear": 22.2, "between fields of ±1 MV/cm": 22.2}, "with_the_ions_clamped": {"e33_C_per_m2": 0.56, "C33_GPa": 431}, "ions'_part_of_e33_C_per_m2": {"linear": -2.46, "between strains of ±0.5%": -2.46}}}, "tetragonal (P4₂/nmc)": {"mean_static_permittivity": {"r²SCAN+rVV10": 58.5, "r²SCAN": 59.3, "PBEsol": 56.6, "LDA": 60.8, "HSE06": 53.1}, "static_permittivity's_principal_values": {"r²SCAN+rVV10": [18.4, 65.9, 91.3], "r²SCAN": [18.1, 60.1, 99.8], "PBEsol": [19.4, 54.4, 96.0], "LDA": [19.8, 57.7, 104.9], "HSE06": [18.4, 55.9, 84.9]}, "mean_optical_permittivity": {"r²SCAN+rVV10": 4.82, "r²SCAN": 4.78, "PBEsol": 5.25, "LDA": 5.29, "HSE06": 4.49}, "gap_eV": {"r²SCAN+rVV10": 4.62, "r²SCAN": 4.64, "PBEsol": 4.09, "LDA": 4.02, "HSE06": 5.79}, "lattice_constants_A": {"r²SCAN+rVV10": [5.244, 5.087, 5.091], "r²SCAN": [5.279, 5.101, 5.102], "PBEsol": [5.229, 5.082, 5.086], "LDA": [5.158, 5.039, 5.046], "HSE06": [5.266, 5.095, 5.095]}, "share_of_Hf_and_Zr_with_eight_bonds_of_those_that_vacancies_allow": {"r²SCAN+rVV10": 0.77, "r²SCAN": 0.7, "PBEsol": 0.73, "LDA": 0.9, "HSE06": 0.6}, "no_value": {"r²SCAN+rVV10": "It's unstable against some strain, so nothing that rests on its stiffness is given."}, "what_explains_them_in_r²SCAN+rVV10": {"volume_per_cation_site_A3": 33.95, "density_g_per_cm3": 7.891, "by_element": {"Al": {"coordination": 4.0, "bond_A": 1.803, "bader_charge_e": 2.57, "mean_born_charge_e": 3.06, "shift_against_O_pm_per_MV_per_cm": 0.24}, "Hf": {"coordination": 6.2, "bond_A": 2.126, "bader_charge_e": 2.73, "mean_born_charge_e": 5.24, "shift_against_O_pm_per_MV_per_cm": 3.46}, "Zr": {"coordination": 6.4, "bond_A": 2.142, "bader_charge_e": 2.69, "mean_born_charge_e": 5.36, "shift_against_O_pm_per_MV_per_cm": 2.59}, "O": {"coordination": 3.0, "bond_A": 2.101, "bader_charge_e": -1.37, "mean_born_charge_e": -2.62}, "Cl": {"coordination": 3.4, "bond_A": 2.524, "bader_charge_e": -0.76, "mean_born_charge_e": -1.18, "shift_against_O_pm_per_MV_per_cm": -0.01}}, "largest_shear_stress_that_the_held_shape_leaves_GPa": 0.7, "anions'_mean_tetragonal_shift_along_a_b_c_A": [0.32, 0.01, 0.05], "vacancies'_and_guest_anions'_sites": [{"what": "Cl", "bonded_sites": ["Al", "Hf", "Hf", "Zr"], "nearest_dopant_A": 2.1}, {"what": "Cl", "bonded_sites": ["Al", "Hf", "Zr", "Zr"], "nearest_dopant_A": 2.1}], "effective_polar_frequency_per_cm": 175, "ions'_part_of_the_permittivity_33": {"linear": 65.7, "between fields of ±1 MV/cm": 66.1}}}, "monoclinic (P2₁/c)": {"mean_static_permittivity": {"r²SCAN+rVV10": 18.6, "r²SCAN": 18.9, "PBEsol": 19.4, "LDA": 18.4, "HSE06": 18.3}, "static_permittivity's_principal_values": {"r²SCAN+rVV10": [15.9, 19.1, 20.8], "r²SCAN": [16.2, 19.5, 21.1], "PBEsol": [16.4, 20.1, 21.6], "LDA": [15.4, 19.2, 20.5], "HSE06": [15.9, 18.9, 20.2]}, "mean_optical_permittivity": {"r²SCAN+rVV10": 4.65, "r²SCAN": 4.63, "PBEsol": 5.07, "LDA": 5.09, "HSE06": 4.34}, "Hill_bulk_and_shear_moduli_GPa": {"r²SCAN+rVV10": [215, 78]}, "gap_eV": {"r²SCAN+rVV10": 4.27, "r²SCAN": 4.3, "PBEsol": 3.64, "LDA": 3.61, "HSE06": 5.44}, "lattice_constants_A": {"r²SCAN+rVV10": [5.365, 5.136, 5.152], "r²SCAN": [5.38, 5.149, 5.163], "PBEsol": [5.325, 5.124, 5.177], "LDA": [5.26, 5.078, 5.15], "HSE06": [5.37, 5.149, 5.154]}, "what_explains_them_in_r²SCAN+rVV10": {"angles_deg": [90.0, 90.0, 98.9], "volume_per_cation_site_A3": 35.07, "density_g_per_cm3": 7.639, "by_element": {"Al": {"coordination": 5.1, "bond_A": 1.914, "bader_charge_e": 2.59, "mean_born_charge_e": 3.34, "shift_against_O_pm_per_MV_per_cm": 0.49}, "Hf": {"coordination": 6.5, "bond_A": 2.123, "bader_charge_e": 2.72, "mean_born_charge_e": 5.14, "shift_against_O_pm_per_MV_per_cm": 0.55}, "Zr": {"coordination": 6.4, "bond_A": 2.136, "bader_charge_e": 2.68, "mean_born_charge_e": 5.22, "shift_against_O_pm_per_MV_per_cm": 0.57}, "O": {"coordination": 3.3, "bond_A": 2.115, "bader_charge_e": -1.36, "mean_born_charge_e": -2.58}, "Cl": {"coordination": 2.8, "bond_A": 2.392, "bader_charge_e": -0.76, "mean_born_charge_e": -1.09, "shift_against_O_pm_per_MV_per_cm": -0.41}}, "vacancies'_and_guest_anions'_sites": [{"what": "Cl", "bonded_sites": ["Al", "Hf", "Zr"], "nearest_dopant_A": 2.0}, {"what": "Cl", "bonded_sites": ["Al", "Hf", "Zr"], "nearest_dopant_A": 2.0}], "effective_polar_frequency_per_cm": 338, "ions'_part_of_the_permittivity_33": {"linear": 14.4, "between fields of ±1 MV/cm": 14.4}}}}, "changes": {"from": "Hf0.5Zr0.5O2, stress-free", "the polar phase's mean static permittivity": {"r²SCAN+rVV10": 0.9, "r²SCAN": 1.2, "PBEsol": 1.0, "LDA": 0.8, "HSE06": 1.5, "methods_agree_on_the_sign": "yes"}, "the polar phase's e33, in C/m²": {"r²SCAN+rVV10": -0.38, "r²SCAN": -0.5, "PBEsol": -0.42, "LDA": -0.31, "HSE06": -0.62, "methods_agree_on_the_sign": "yes"}, "the polar phase's d33 with its plane clamped, in pm/V": {"r²SCAN+rVV10": -1.28, "r²SCAN": -1.65, "PBEsol": -1.45, "LDA": -1.02, "HSE06": -2.1, "methods_agree_on_the_sign": "yes"}, "the tetragonal phase's mean static permittivity": {"r²SCAN+rVV10": -1.7, "r²SCAN": -18.0, "PBEsol": -6.8, "LDA": 14.6, "HSE06": -9.8, "methods_agree_on_the_sign": "no"}, "the monoclinic phase's mean static permittivity": {"r²SCAN+rVV10": 0.1, "r²SCAN": 0.1, "PBEsol": 0.0, "LDA": -0.1, "HSE06": 0.2, "methods_agree_on_the_sign": "too close to tell"}}, "r²SCAN+rVV10_structure_of_the_polar_phase": {"cell_A": [[10.615, 0.0, 0.0], [0.0, 10.083, 0.0], [0.0, 0.0, 10.159]], "fractional_positions": {"Al": "0.9441 0.9696 0.9681; 0.8069 0.4671 0.7202", "Hf": "0.9822 0.9887 0.5044; 0.0194 0.7609 0.2483; 0.9897 0.4987 0.4990; 0.0170 0.2494 0.7528; 0.7347 0.7544 0.5012; 0.7374 0.2595 0.5061; 0.4981 0.7631 0.7452; 0.5153 0.7619 0.2542; 0.4857 0.4944 0.0031; 0.4831 0.4973 0.4984; 0.5188 0.2599 0.7508; 0.2688 0.9926 0.2508; 0.2314 0.7567 0.0015; 0.2307 0.7621 0.5016; 0.2483 0.2654 0.9971", "Zr": "0.0111 0.7544 0.7551; 0.9812 0.4875 0.9959; 0.0133 0.2661 0.2669; 0.7583 0.9898 0.7469; 0.7714 0.9979 0.2487; 0.7359 0.7615 0.0202; 0.7672 0.4932 0.2545; 0.7327 0.2569 0.9996; 0.4868 0.9950 0.0000; 0.4861 0.9940 0.5005; 0.5191 0.2602 0.2552; 0.2594 0.9956 0.7527; 0.2631 0.4956 0.7485; 0.2647 0.4937 0.2502; 0.2381 0.2573 0.5023", "O": "0.8501 0.8494 0.8729; 0.8816 0.8503 0.6230; 0.8651 0.8555 0.3722; 0.8968 0.8593 0.1174; 0.9363 0.5764 0.8090; 0.8199 0.5837 0.5685; 0.9372 0.5915 0.3225; 0.8199 0.5917 0.0776; 0.8567 0.3522 0.8648; 0.9004 0.3532 0.6201; 0.8662 0.3581 0.3782; 0.8883 0.3509 0.1245; 0.9307 0.0807 0.8180; 0.8169 0.0894 0.5737; 0.9330 0.0951 0.3304; 0.8119 0.0777 0.0574; 0.6045 0.8743 0.8793; 0.6303 0.8892 0.6279; 0.6157 0.8927 0.3797; 0.6386 0.8924 0.1343; 0.5658 0.6604 0.5706; 0.6839 0.6596 0.3239; 0.5698 0.6568 0.0814; 0.5940 0.3676 0.8974; 0.6608 0.3843 0.6488; 0.6167 0.3937 0.3886; 0.6387 0.3938 0.1347; 0.6755 0.1464 0.8271; 0.5712 0.1597 0.5721; 0.6866 0.1611 0.3251; 0.5705 0.1536 0.0841; 0.3530 0.8599 0.8740; 0.3793 0.8594 0.6233; 0.3638 0.8565 0.3751; 0.3957 0.8600 0.1243; 0.4279 0.5983 0.8289; 0.3196 0.5975 0.5748; 0.4334 0.5922 0.3235; 0.3168 0.5913 0.0747; 0.3600 0.3630 0.8715; 0.3951 0.3623 0.6248; 0.3647 0.3592 0.3751; 0.3908 0.3576 0.1234; 0.4306 0.0943 0.8248; 0.3198 0.0934 0.5772; 0.4336 0.0931 0.3267; 0.3208 0.0954 0.0758; 0.0912 0.8863 0.8955; 0.1310 0.8925 0.6337; 0.1131 0.8946 0.3829; 0.1577 0.8676 0.1459; 0.1789 0.6589 0.8240; 0.0714 0.6593 0.5753; 0.1818 0.6557 0.3306; 0.0681 0.6473 0.0747; 0.1125 0.3866 0.8793; 0.1407 0.3900 0.6274; 0.1171 0.3962 0.3802; 0.1397 0.3779 0.1290; 0.1846 0.1610 0.8236; 0.0699 0.1534 0.5762; 0.1826 0.1585 0.3265", "Cl": "0.6856 0.6200 0.8199; 0.0627 0.1210 0.0702"}}, "notes_on_the_results": {"doubts": ["The polar phase's softest strain has a modulus of 65 GPa in r²SCAN+rVV10, 53 GPa in r²SCAN, 61 GPa in PBEsol, 75 GPa in LDA and 45 GPa in HSE06, so the constants d that involve it are uncertain.", "In r²SCAN+rVV10, r²SCAN, PBEsol and HSE06 the tetragonal cell has distorted with the cell's own period, and only 60 to 77% of the Hf and Zr that could have eight bonds keep them. That can halve its permittivity.", "In r²SCAN+rVV10 the tetragonal cell would deform if it were wholly free, so its permittivity is only that of a held cell. The other methods weren't tested for that."]}, "run_times": ["one phase's search with PET-MAD, and its r²SCAN+rVV10 relaxations in our DFT code, 6 runs (96 atoms): 966 to 7,665 s each on 4 vCPUs (AMD EPYC).", "r²SCAN+rVV10 relaxations and responses to fields and strains, for 3 phases, in our DFT code (96 atoms): 4,756 s on 16 vCPUs (Intel Xeon).", "the phases relaxed again in r²SCAN, in our DFT code, with steps from PET-MAD (96 atoms): 325 s on 8 vCPUs (Intel Xeon).", "r²SCAN relaxations and responses to fields and strains, for 3 phases, in our DFT code (96 atoms): 3,648 s on 16 vCPUs (Intel Xeon).", "the phases relaxed again in PBEsol, in our DFT code, with steps from PET-MAD (96 atoms): 221 s on 8 vCPUs (AMD EPYC).", "PBEsol relaxations and responses to fields and strains, for 3 phases, in our DFT code (96 atoms): 1,979 s on 16 vCPUs (Intel Xeon).", "the phases relaxed again in LDA, in our DFT code, with steps from PET-MAD (96 atoms): 179 s on 8 vCPUs (Intel Xeon).", "LDA relaxations and responses to fields and strains, for 3 phases, in our DFT code (96 atoms): 1,596 s on 16 vCPUs (AMD EPYC).", "HSE06 relaxations and responses to fields and strains, for 3 phases, in our DFT code (96 atoms): 502 s on one H100."]}